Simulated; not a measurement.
{"formula": "RbK3(TeO3)2", "space_group": "P321", "property": "orbital make-up of the electronic states", "method": {"name": "r²SCAN, with Löwdin's projections of the states", "program": "our DFT code", "known_error": "In our tests on 61 crystals, our DFT code and VASP agreed within 0.05 eV on a centre and 1 point on a share nine times in ten, but another choice of orbitals often changes a share by 10 to 60% of itself, and typically moves a centre by 0.1 eV, or by 0.3 for an early metal's d and 0.7 for a metal's p."}, "notes": ["Our DFT code projects the states on free atoms' orbitals, made orthogonal by Löwdin's method, and our own script averages over energy, so counts and shares are approximate.", "A shell's centre is the mean energy of the middle 80% of its filled states, over all its element's atoms, and its marks are the means around their 10% and 90% points. Its count includes its share of the bonds, so a formally empty shell has one too.", "What a shell has below the lowest energy that is counted, as in the 2s bands of N, O and F, is left out, so its count can be short.", "Energies are from the valence-band top, and states are counted down to −12 eV, or −17 for Rb 4p, K 3p and Te 5s. A shell may have gaps between its marks, so its centre is a mean and needn't be a level. Weight in a distant band can pull a mark far out, and the centre too.", "The shares of the highest filled and the lowest empty state are means over any states that are degenerate with them. Those within 0.3 eV can differ, since a flatter band nearby can outweigh that state.", "The rest of the states lies in shells that aren't named, such as most elements' outer s, or in no orbital, as between the atoms. Most metals' empty p shells aren't projected on, so their neighbours' counts and shares take in part of that weight.", "These states are calculated without spin–orbit coupling, which would split Rb 4p and Te 5p.", "The remaining notes are on the crystal's structure and ground state.", "The gap in r²SCAN is typically 20 to 30% too narrow, by our tests."], "structure": {"cell": {"a": 6.336, "c": 7.323}, "sites": [["Rb", "1a", 0, 0, 0], ["K", "1b", 0, 0, 0.5], ["K", "2d", "1/3", "2/3", 0.3781], ["Te", "2d", "1/3", "2/3", 0.8424], ["O", "6g", 0.1076, 0.726, 0.7256]], "relaxed_in": "r²SCAN", "starting_structure": "a calculated one from the Open Quantum Materials Database"}, "values": {"filled_shells": {"Rb 4p": {"electrons_per_atom": 6.0, "centre_eV": -9.1, "lower_mark_eV": -9.2, "upper_mark_eV": -8.9}, "K 3p": {"electrons_per_atom": 6.0, "centre_eV": -11.72, "lower_mark_eV": -11.9, "upper_mark_eV": -11.4}, "Te 5s": {"electrons_per_atom": 1.2, "centre_eV": -7.92, "lower_mark_eV": -8.7, "upper_mark_eV": -1.3}, "Te 5p": {"electrons_per_atom": 2.1, "centre_eV": -3.5, "lower_mark_eV": -4.8, "upper_mark_eV": -1.5}, "O 2p": {"electrons_per_atom": 5.1, "centre_eV": -1.58, "lower_mark_eV": -4.2, "upper_mark_eV": -0.4}}, "shares_within_0.3_eV_of_the_valence_band_top_percent": {"O 2p": 77, "Te 5p": 9, "Te 5s": 7, "the rest": 7}, "shares_within_0.3_eV_of_the_conduction_band_bottom_percent": {"Te 5p": 42, "O 2p": 27, "the rest": 31}, "shares_of_the_highest_filled_state_percent": {"O 2p": 80, "Te 5p": 7, "Te 5s": 6, "the rest": 7}, "shares_of_the_lowest_empty_state_percent": {"Te 5p": 39, "O 2p": 25, "the rest": 36}}, "ground_state": {"method": "r²SCAN", "program": "our DFT code", "energy_above_hull_meV_per_atom": 13, "magnetic_order": "none"}, "notes_on_the_results": {"notes": ["The highest energy at which Rb 4p holds most of the states is −8.91 eV, and the next band begins 0.15 eV above that. The highest energy at which K 3p holds most of the states is −11.36 eV, and the next band begins 2.15 eV above that."]}, "run_times": {"this_property": ["Our DFT code, r²SCAN single point with density of states (12 atoms, 100 k-points, 800-point k-mesh for the density of states): 24 s on 16 vCPUs (Intel Xeon)."]}}